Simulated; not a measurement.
{"formula": "MgAu2Zn", "space_group": "Fm-3m", "property": "Bader charges", "method": {"name": "r²SCAN, with Bader's analysis of the density", "program": "our DFT code", "known_error": "In our tests on over 100 crystals, our DFT code's and VASP's mean charges of an element differed by 0.01 e in the median, and by about 0.3 e at most, in perchlorates, where our DFT code's match a calculation with all the electrons."}, "notes": ["A Bader charge is not an oxidation state: in a salt it's usually smaller, and in an alloy it also counts how the atoms share the space.", "Our own script averages the atoms' charges, and gives any maximum of the density on a bond between two like atoms of a non-metal or metalloid to those atoms.", "Electrons between the atoms, as in an electride, count as an atom's unless the density has a maximum there.", "The values leave out spin–orbit coupling."], "structure": {"cell": {"a": 6.406}, "sites": [["Mg", "4a", 0, 0, 0], ["Au", "8c", 0.25, 0.25, 0.25], ["Zn", "4b", 0.5, 0.5, 0.5]], "relaxed_in": "r²SCAN", "starting_structure": "a calculated one from the Alexandria database"}, "values": {"mean_charges_e": {"Mg": 1.64, "Au": -1.07, "Zn": 0.5}, "mean_basin_volumes_Å3": {"Mg": 5.4, "Au": 23.9, "Zn": 12.4}}, "ground_state": {"method": "r²SCAN", "program": "our DFT code", "energy_above_hull_meV_per_atom": 0, "magnetic_order": "none"}, "run_times": {"this_property": ["Our DFT code, r²SCAN single point with Bader charges (4 atoms, 15×15×15 k-mesh): 10 s on 4 vCPUs (AMD EPYC)."]}}